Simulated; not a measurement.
{"title": "Bi dissolved in HfB₂", "series": ["Bi in conducting borides, oxides and phosphides, on a metal's site", "Bi in conducting borides, oxides and phosphides, on a non-metal's site", "Guests in HfB₂, on the B site", "Guests in HfB₂, on the Hf site"], "method": "Plane-wave PAW DFT in our DFT code, in a neutral periodic cell of the ideal crystal, of fixed size, at 0 K, with no zero-point energy or spin–orbit coupling. The learned potential PET-OMat-S 1.0 proposed starting structures, and gives none of the values. r²SCAN relaxed them with quicker settings: a 2×2×2 k-mesh, a smearing of 0.2 eV, coarser grids, larger cores for a host's late metals, and plane waves that fade out around 390 eV. r²SCAN's energies are single points at those structures, on a 5×5×5 mesh (interpolated from a coarser one) with that cutoff at 390 eV and a search for lower electronic and magnetic states, and are extrapolated from a smearing of 0.1 eV to none. PBEsol, RPBE and optB86b-vdW gave single points on the coarse mesh, with spin only where r²SCAN has moments and with those structures stretched to each one's own lattice, and take r²SCAN's correction for the mesh.", "definitions": "A solution energy is that of putting one guest atom in the crystal, and is positive where that costs energy. The guest comes from rhombohedral Bi. A removed host atom goes to a reservoir at either of two limits. Each is where the host meets that pure element (hexagonal close-packed Hf; α-rhombohedral B) or, if that comes first, where the other element's vacancies cost nothing. Each method has its own limits, which are named as in r²SCAN. These are outer bounds, which ignore antisites, the host's other compounds and any that the guest would form. A relaxation volume is by how much the defect would swell the crystal at a fixed shape (which the bulk modulus also assumes), from the cell's pressure. The strain energy is roughly what that swelling would take off the solution energy, and hasn't been taken off. A route's highest saddle includes the making of any vacancy, and so is its activation energy in equilibrium, along its easiest direction. Routes and sites that aren't listed aren't compared, and may be lower.", "known_errors": "These solution energies haven't been checked against measurements. In compounds, activation energies were on average 51% off the measured ones, and 9 of 10 were too high. That misses our mark for the values. In tests, a final mesh 1.6 times as dense moved 9 solution energies by 0.03 eV on average (0.9% of their size, and 0.06 eV at most). Cells of twice the size moved 15 solution energies by 0.05 eV on average (1.4% of their size, and 0.19 eV at most). VASP in our DFT code's place moved 9 solution energies by 0.01 eV on average (0.3% of their size, and 0.03 eV at most).", "doubts": ["Some of these results are doubtful; see the notes after them."], "host": {"name": "HfB₂", "structure": "AlB₂ type", "space_group": "P6/mmm (191)", "r²SCAN lattice constants, Å": [3.137, 3.137, 3.479], "r²SCAN bulk modulus, GPa": 258, "supercell": "192 sites, at least 12.55 Å from their images", "formation energy, eV per atom": {"r²SCAN": -1.07, "PBEsol": -1.08, "RPBE": -0.98, "optB86b-vdW": -1.04}, "r²SCAN mean Bader charges, e": {"Hf": 1.7, "B": -0.85}, "r²SCAN chemical potentials, in eV from the pure elements'": {"Hf-rich": {"Hf": 0.0, "B": -1.6}, "B-rich": {"Hf": -3.21, "B": 0.0}}}, "sites": {"on the Hf site": {"solution energy, eV": {"against pure Hf": {"r²SCAN": 9.25, "PBEsol": 8.73, "RPBE": 8.48, "optB86b-vdW": 8.66}, "Hf-rich": {"r²SCAN": 9.25, "PBEsol": 8.73, "RPBE": 8.48, "optB86b-vdW": 8.66}, "B-rich": {"r²SCAN": 6.04, "PBEsol": 5.5, "RPBE": 5.54, "optB86b-vdW": 5.54}}, "agreement": "r²SCAN, PBEsol, RPBE and optB86b-vdW put its value against pure Hf from 8.48 to 9.25 eV, a spread of 8% of r²SCAN's value.", "in r²SCAN": {"guest's nearest atoms' distances, Å": {"B": [2.59, 2.59, 2.59, 2.59, 2.59, 2.59, 2.6, 2.6, 2.6, 2.6, 2.6, 2.6], "Hf": [3.14, 3.14, 3.15, 3.15, 3.15, 3.15]}, "guest's Bader charge, e": 0.99, "guest's Bader volume, Å³": 15.5, "guest's moment, μB": 0.0, "relaxation volume, Å³": 9.8, "those distances in the perfect crystal, Å": {"B": [2.51, 2.51, 2.51, 2.51, 2.51, 2.51, 2.51, 2.51, 2.51, 2.51, 2.51, 2.51], "Hf": [3.14, 3.14, 3.14, 3.14, 3.14, 3.14]}, "guest's distance from the site, Å": 0.0, "largest move of a host atom, Å": 0.09, "strain energy of the fixed cell, eV": 0.04, "atoms around the guest (x y z from it, Å)": "B -1.60 -0.92 1.82; B -1.60 -0.92 -1.82; B 1.60 0.92 -1.82; B -1.60 0.93 1.82; B -1.60 0.93 -1.82; B 0.00 -1.85 1.82; B 1.60 -0.93 -1.82; B 0.00 -1.85 -1.82; B 0.00 1.85 -1.82; B 0.00 1.85 1.82; B 1.60 0.92 1.82; B 1.60 -0.93 1.82; Hf -3.14 0.00 0.00; Hf -1.57 -2.72 0.00; Hf -1.57 2.72 0.00; Hf 1.57 -2.72 0.00; Hf 1.57 2.73 0.00; Hf 3.15 0.00 0.00"}}, "on the B site": {"solution energy, eV": {"against pure B": {"r²SCAN": 11.77, "PBEsol": 11.36, "RPBE": 11.43, "optB86b-vdW": 11.38}, "Hf-rich": {"r²SCAN": 10.16, "PBEsol": 9.74, "RPBE": 9.97, "optB86b-vdW": 9.81}, "B-rich": {"r²SCAN": 11.77, "PBEsol": 11.36, "RPBE": 11.43, "optB86b-vdW": 11.38}}, "agreement": "r²SCAN, PBEsol, RPBE and optB86b-vdW put its value against pure B from 11.36 to 11.77 eV, a spread of 3% of r²SCAN's value.", "in r²SCAN": {"guest's nearest atoms' distances, Å": {"B": [2.15, 2.15, 2.15], "Hf": [2.68, 2.68, 2.68, 2.68, 2.68, 2.68]}, "guest's Bader charge, e": -0.84, "guest's Bader volume, Å³": 18.8, "guest's moment, μB": 0.0, "relaxation volume, Å³": 23.4, "those distances in the perfect crystal, Å": {"B": [1.81, 1.81, 1.81]}, "guest's distance from the site, Å": 0.0, "largest move of a host atom, Å": 0.34, "strain energy of the fixed cell, eV": 0.23, "atoms around the guest (x y z from it, Å)": "B -1.86 -1.08 0.00; B 0.00 2.15 0.00; B 1.86 -1.08 0.00; Hf -1.67 0.96 -1.86; Hf -1.67 0.96 1.86; Hf 0.00 -1.93 1.86; Hf 1.67 0.96 1.86; Hf 0.00 -1.93 -1.86; Hf 1.67 0.96 -1.87; B 3.20 -0.01 0.00; B 1.60 2.77 0.00; B -1.60 2.77 0.00; B 1.60 -2.77 0.00; B -3.20 -0.01 0.00; B -1.61 -2.77 0.00"}}}, "compared": {"Hf-rich": {"lowest of these sites": {"r²SCAN": "Hf site", "PBEsol": "Hf site", "RPBE": "Hf site", "optB86b-vdW": "Hf site"}, "each route's highest saddle over the guest on its lowest site, eV": {"by Hf vacancies": {"r²SCAN": 9.94, "PBEsol": 10.61, "RPBE": 9.56, "optB86b-vdW": 10.1}}}, "B-rich": {"lowest of these sites": {"r²SCAN": "Hf site", "PBEsol": "Hf site", "RPBE": "Hf site", "optB86b-vdW": "Hf site"}, "each route's highest saddle over the guest on its lowest site, eV": {"by Hf vacancies": {"r²SCAN": 6.73, "PBEsol": 7.38, "RPBE": 6.63, "optB86b-vdW": 6.97}}}}, "notes_on_the_results": {"doubts": ["The route by Hf vacancies has doubts, which its own record lists."]}, "run_times": ["r²SCAN relaxation of the perfect supercell, in our DFT code (192 atoms): 156 s on 16 vCPUs (AMD EPYC).", "r²SCAN single points at the full cutoff, on the fine mesh with a search for lower electronic states, and on the coarse mesh, in our DFT code (192 atoms): 618 s on 32 vCPUs (AMD EPYC).", "single points in PBEsol, RPBE, optB86b-vdW, in our DFT code (192 atoms): 311 s on 8 vCPUs (AMD EPYC).", "relaxations of a reference crystal or molecule in each functional, in our DFT code, 8 runs (2 to 36 atoms): 8 to 50 s each on 8 vCPUs (AMD EPYC, Intel Xeon 6975P-C).", "a search for single sites' forms with the learned potential PET-OMat-S 1.0, which only proposes structures, 2 runs (192 atoms): 100 to 113 s each on 4 vCPUs (AMD EPYC).", "r²SCAN relaxations of one site, in our DFT code, 2 runs (192 atoms): 226 to 290 s each on 8 vCPUs (AMD EPYC 9755).", "r²SCAN single points at the full cutoff, on the fine mesh with a search for lower electronic states, and on the coarse mesh, in our DFT code, 2 runs (192 atoms): 40 s each on one H100.", "single points in PBEsol, RPBE, optB86b-vdW, in our DFT code, 2 runs (192 atoms): 12 s each on one H100."]}